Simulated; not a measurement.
{"material": "amorphous Si₅₈Nb₃₀Zr₇Ti₅ oxide", "family": "optical oxide films and glasses", "design": {"base": "Si", "second": "Zr", "second_percent": 7, "third": "Ti", "third_percent": 5, "fourth": "Nb", "fourth_percent": 30}, "nominal_atomic_percent": {"Nb": 9.52, "O": 68.25, "Si": 18.41, "Ti": 1.59, "Zr": 2.22}, "method": "One cell of this glass, which learned potentials quenched from the melt and DFT then relaxed. One cell's values scatter about the glass's. Springs kept the hot anions from pairing. So fast a quench leaves more disorder than a real glass has, and the composition may really crystallise or unmix. VASP then calculated the cells in r²SCAN+rVV10 at one k-point, without spin. A learned potential proposes how the ions follow a strain or a field, and directions in which it slides are pinned. That can leave one cell's modulus a fifth too high. The moduli are Voigt's averages, an upper bound. Neighbours are counted within 1.32 times the cation's usual distance to its three nearest anions, and their means are over the cations. The mean bond length averages each kind of bond's median. The formation energy is from the elements' crystals and molecules, with no correction. The electrons' responses are plain r²SCAN's. The spectrum is of independent electrons on a finer mesh, with the empty bands raised by HSE06's shift. Tauc's line is fitted where α is 30,000 to 200,000 per cm, and no gap is given where it ends well below the cells' lowest transitions. The index is at 633 nm, from ε∞ in a finite field, with that spectrum's dispersion.", "check_against_measurements": {"summary": "Against measurements on dense films and bulk glasses of oxides and oxynitrides, this method's mean error, and its root-mean-square error in a change, were: density 1% low and 5% (45 cases); Young's modulus 18% low and 21% (29 cases); index 1% high and 3% (34 cases); dielectric constant κ 3% low and 37% (76 cases); Tauc gap 13% low and 23% (31 cases, and 1 with no value). Over amorphous materials of all sorts, they were 1% high and 2% for 50 bond lengths, and 1% high and 13% for 53 coordination numbers. No formation energy or thermal conductivity was compared.", "properties": {"density": {"bar": "met", "least_change_taken_as_resolved": "12%"}, "Young's modulus": {"bar": "missed, with an error in a change of 21% (23% among films), against a bar of 11% and 64% for predicting no change", "least_change_taken_as_resolved": "26%"}, "refractive index": {"bar": "missed, with an error in a change of 4.1% among films, against a bar of 3.5% and 19% for predicting no change", "least_change_taken_as_resolved": "7%"}, "dielectric constant κ": {"bar": "missed, with an error in a change of 37% (45% among films), against a bar of 15% and 90% for predicting no change", "least_change_taken_as_resolved": "57%"}, "Tauc gap": {"bar": "missed, with an error in a change of 23%, against a bar of 9% and 39% for predicting no change", "least_change_taken_as_resolved": "26%"}, "mean bond length": {"bar": "missed, with an error in a change of 2.7% among films, against a bar of 2% and 22% for predicting no change", "least_change_taken_as_resolved": "4%"}, "mean coordination number": {"bar": "missed, with an error in a change of 13% (15% among films), against a bar of 10% and 69% for predicting no change", "least_change_taken_as_resolved": "17%"}}}, "atoms_in_the_cell": {"Nb": 10, "O": 71, "Si": 19, "Ti": 2, "Zr": 2}, "density_g_per_cm3": 3.321, "youngs_modulus_gpa": 72.749, "mean_coordination": 4.545, "mean_bond_length_angstrom": 1.782, "formation_energy_ev_per_atom": -2.961, "static_dielectric_constant": 9.449, "refractive_index": 1.797, "tauc_gap_ev": 4.497, "bulk_modulus_gpa": 42.975, "shear_modulus_gpa": 29.867, "electronic_dielectric_constant": 3.125, "hse06_gap_between_levels_at_gamma_ev": 4.304, "failures": [], "structure_from_the_learned_potential": {"cubic_cell_side_angstrom": 11.335, "positions_angstrom": {"Nb": [[3.811, 1.654, 4.035], [1.004, 2.408, 1.548], [4.281, 1.607, 9.304], [3.943, 10.455, 6.822], [4.626, 4.949, 3.778], [3.512, 4.313, 6.823], [1.233, 1.131, 9.921], [11.263, 11.203, 5.144], [1.811, 10.299, 2.168], [9.906, 11.022, 8.528]], "O": [[1.104, 10.293, 3.975], [0.217, 4.565, 3.669], [3.323, 9.343, 1.349], [9.846, 1.587, 7.578], [9.651, 11.225, 4.187], [9.04, 6.182, 4.657], [1.044, 1.878, 8.349], [0.616, 1.498, 5.465], [5.598, 1.164, 3.491], [0.297, 10.915, 9.604], [4.851, 9.754, 5.314], [7.141, 6.363, 7.12], [9.983, 7.723, 6.547], [2.753, 8.998, 7.114], [2.61, 6.153, 7.167], [9.852, 3.079, 5.005], [5.772, 7.883, 0.18], [8.285, 8.429, 0.243], [8.963, 4.378, 2.837], [5.556, 10.19, 7.76], [7.91, 6.822, 2.366], [9.112, 9.199, 2.59], [9.955, 9.102, 8.838], [8.053, 10.759, 8.052], [6.882, 5.518, 9.603], [7.085, 8.037, 9.194], [3.974, 3.221, 5.37], [8.219, 3.351, 10.98], [6.287, 4.806, 0.874], [9.182, 6.565, 8.784], [4.856, 5.568, 5.71], [1.755, 3.922, 1.304], [6.427, 2.159, 1.151], [7.544, 3.356, 8.284], [3.023, 7.535, 9.337], [4.818, 7.542, 7.349], [3.722, 5.901, 11.227], [1.885, 5.097, 9.554], [1.379, 6.631, 2.409], [6.27, 7.622, 5.056], [0.67, 8.998, 1.504], [9.317, 0.816, 9.91], [6.06, 0.96, 9.087], [5.076, 4.67, 7.979], [5.459, 11.093, 1.283], [3.697, 2.746, 8.036], [6.61, 5.054, 3.849], [10.733, 3.943, 8.629], [4.372, 3.355, 2.951], [1.395, 0.363, 1.098], [0.328, 7.004, 8.422], [3.059, 1.582, 10.706], [5.506, 9.05, 2.927], [1.628, 3.935, 6.914], [10.765, 5.177, 6.496], [10.731, 2.46, 2.533], [0.211, 2.237, 11.047], [10.293, 7.124, 1.337], [2.23, 1.855, 3.137], [6.654, 10.167, 10.308], [3.445, 0.124, 8.498], [7.806, 0.212, 2.392], [5.665, 3.288, 10.183], [1.233, 7.03, 11.203], [3.517, 0.616, 5.694], [4.575, 6.306, 2.504], [7.406, 9.934, 4.48], [3.558, 10.996, 3.078], [0.362, 6.867, 4.758], [2.69, 5.378, 4.281], [10.973, 10.555, 6.81]], "Si": [[4.549, 10.067, 2.126], [8.897, 7.893, 1.638], [6.946, 8.628, 10.694], [7.591, 6.62, 8.657], [10.345, 6.459, 5.588], [5.789, 6.755, 6.334], [0.552, 7.387, 1.266], [6.722, 3.41, 0.196], [8.086, 5.605, 3.461], [6.364, 0.866, 2.074], [10.217, 3.636, 3.551], [6.298, 4.169, 8.898], [3.24, 7.54, 7.743], [1.214, 5.836, 3.805], [6.643, 10.803, 8.809], [8.476, 10.458, 3.384], [10.215, 7.676, 8.164], [2.448, 6.391, 10.357], [6.034, 9.09, 4.461]], "Ti": [[0.724, 5.238, 8.149], [5.202, 6.264, 0.801]], "Zr": [[11.022, 2.956, 6.644], [9.193, 2.753, 9.325]]}}, "structure_relaxed_by_dft": {"cubic_cell_side_angstrom": 11.289, "positions_angstrom": {"Nb": [[3.751, 1.624, 4.012], [1.13, 2.407, 1.27], [4.251, 1.765, 9.499], [3.867, 10.489, 6.911], [4.634, 4.932, 3.778], [3.487, 4.287, 6.82], [1.358, 0.977, 9.579], [11.216, 11.148, 5.058], [1.751, 10.154, 2.132], [9.786, 10.993, 8.429]], "O": [[1.056, 10.138, 3.943], [0.241, 4.572, 3.563], [3.313, 9.229, 1.391], [9.706, 1.634, 7.498], [9.634, 11.224, 4.063], [9.017, 6.124, 4.582], [0.951, 1.735, 8.053], [0.653, 1.482, 5.341], [5.552, 1.119, 3.492], [0.261, 10.82, 9.471], [4.907, 9.823, 5.469], [7.107, 6.351, 7.123], [9.899, 7.657, 6.497], [2.699, 9.005, 7.143], [2.588, 6.155, 7.099], [9.881, 2.994, 4.818], [5.787, 7.903, 0.249], [8.337, 8.333, 0.226], [8.947, 4.324, 2.728], [5.364, 10.182, 8.0], [7.846, 6.754, 2.331], [9.079, 9.098, 2.608], [9.832, 9.079, 8.74], [7.911, 10.768, 8.015], [6.828, 5.555, 9.624], [7.042, 8.058, 9.18], [3.938, 3.156, 5.413], [8.218, 3.364, 10.958], [6.304, 4.798, 0.958], [9.139, 6.545, 8.779], [4.846, 5.534, 5.707], [1.796, 3.982, 1.142], [6.409, 2.137, 1.155], [7.522, 3.389, 8.293], [2.997, 7.486, 9.325], [4.784, 7.541, 7.341], [3.776, 5.845, 11.169], [1.952, 5.013, 9.435], [1.454, 6.674, 2.425], [6.219, 7.617, 5.062], [0.623, 8.91, 1.33], [9.277, 0.813, 9.855], [5.987, 1.013, 9.204], [5.057, 4.681, 7.969], [5.329, 11.068, 1.265], [3.609, 2.821, 8.177], [6.606, 4.992, 3.852], [10.737, 3.917, 8.591], [4.39, 3.323, 2.977], [1.398, 0.272, 1.096], [0.323, 6.98, 8.361], [3.006, 1.766, 10.847], [5.484, 9.091, 3.014], [1.599, 3.911, 6.844], [10.682, 5.111, 6.442], [10.807, 2.488, 2.278], [0.373, 2.144, 10.755], [10.269, 6.977, 1.405], [2.266, 1.906, 3.02], [6.741, 10.18, 10.382], [3.258, 0.258, 8.702], [7.718, 0.112, 2.322], [5.64, 3.347, 10.207], [1.21, 6.817, 11.148], [3.404, 0.622, 5.76], [4.575, 6.306, 2.52], [7.432, 9.91, 4.527], [3.478, 10.932, 3.125], [0.384, 6.82, 4.756], [2.704, 5.331, 4.283], [10.832, 10.533, 6.724]], "Si": [[4.486, 10.029, 2.172], [8.889, 7.797, 1.647], [6.971, 8.617, 10.7], [7.549, 6.635, 8.656], [10.295, 6.404, 5.535], [5.755, 6.741, 6.335], [0.563, 7.286, 1.24], [6.733, 3.417, 0.254], [8.068, 5.523, 3.402], [6.298, 0.831, 2.061], [10.253, 3.581, 3.368], [6.277, 4.204, 8.896], [3.204, 7.529, 7.727], [1.245, 5.819, 3.781], [6.567, 10.818, 8.897], [8.444, 10.389, 3.354], [10.157, 7.644, 8.108], [2.476, 6.283, 10.307], [6.023, 9.124, 4.544]], "Ti": [[0.72, 5.202, 8.089], [5.223, 6.261, 0.827]], "Zr": [[10.958, 2.922, 6.522], [9.193, 2.753, 9.298]]}}, "run_times": ["melt and quench on the learned potential PET-MAD-S 1.6, 6 runs (97 to 104 atoms): 5,026 to 5,818 s each on 4 vCPUs (AMD EPYC).", "r²SCAN+rVV10 relaxation in VASP, 6 runs (97 to 104 atoms): 557 to 1,941 s each on 16 vCPUs (AMD EPYC, Intel Xeon).", "r²SCAN response to a field in VASP, 4 runs (97 to 104 atoms): 1,864 to 3,602 s each on 16 vCPUs (AMD EPYC, Intel Xeon).", "r²SCAN response to a field in VASP (again, by damped steps, as the Born charges had missed their sum rule), 2 runs (101 to 104 atoms): 4,448 to 4,746 s each on 16 vCPUs (AMD EPYC).", "r²SCAN+rVV10 force constants in VASP, 4 runs (97 to 104 atoms): 477 to 932 s each on 16 vCPUs (AMD EPYC, Intel Xeon).", "r²SCAN+rVV10 elastic constants in VASP, 5 runs (101 to 104 atoms): 850 to 1,413 s each on 16 vCPUs (AMD EPYC, Intel Xeon).", "HSE06 levels in VASP, 4 runs (97 to 104 atoms): 177 to 315 s each on 16 vCPUs (AMD EPYC, Intel Xeon).", "r²SCAN optical spectrum in VASP, 4 runs (97 to 104 atoms): 668 to 1,045 s each on 16 vCPUs (AMD EPYC).", "r²SCAN+rVV10 elastic constants in VASP, with no result: 825 s on 16 vCPUs (Intel Xeon)."]}